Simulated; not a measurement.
{"formula": "Sc4BiPTe2", "space_group": "P2/m", "property": "optical response and colour of a metal", "method": {"name": "r²SCAN", "program": "dft", "known_error": "In our tests on 21 metals, its reflectance near 633 nm missed the measured one by 4 percentage points in the median, but by 19 to 28 in copper, TiN and AuAl₂, and in an earlier test by 38 in VN."}, "notes": ["The spectrum is that of independent particles, without local fields or spin–orbit coupling. The free electrons' damping isn't calculated, but taken as 0.1 eV. The transitions between bands are smeared by 0.1 eV, and their lifetimes, which would smooth peaks and dips, are left out.", "A reflectance is a flat surface's at normal incidence, and the colour is that of its mirror reflection in daylight. They and ε are means over polarisations. The film is free-standing and has that mean ε, and the sunlight is AM1.5G. The sphere is far smaller than the wavelength, and a value for a range is a mean over photon energy. The dip is the lowest clear local minimum from 390 to 750 nm, and its place is only rough.", "The lowest plasmon is taken as the first energy at which ε₁ rises through zero with an ε₂ under 2, or under 5 if that zero is sharp. The strongest peak of energy loss can lie far higher. Over 8 eV ε₁ often grazes zero, so the plasmon can be many eV wide, and another zero could have counted. Its energy hasn't been tested against measurement."], "structure": {"cell": {"a": 7.111, "b": 4.046, "c": 7.125, "beta": 109.13}, "sites": [["Sc", "2m", 0.2145, 0, 0.7153], ["Sc", "2n", 0.2266, 0.5, 0.2709], ["Bi", "1a", 0, 0, 0], ["P", "1f", 0, 0.5, 0.5], ["Te", "1e", 0.5, 0.5, 0], ["Te", "1g", 0.5, 0, 0.5]], "relaxed_in": "r²SCAN", "starting_structure": "a calculated one from the Alexandria database"}, "values": {"unscreened_plasma_energy_of_free_electrons_eV": 3.07, "least_unscreened_plasma_energy_over_polarisations_eV": 2.48, "polarisation_of_plasmon_and_onset": "in the direction in which the crystal conducts best", "lowest_plasmon_eV": 16.48, "interband_onset_eV": null, "reflectance_percent": {"450 nm": 35, "550 nm": 33, "633 nm": 36, "650 nm": 36}, "permittivity_at_633_nm": {"ε1": 5.7, "ε2": 10}, "dip_in_reflectance": {"wavelength_nm": 550, "reflectance_percent": 33}, "interband_ε2": {"0.5 eV": 8.1, "0.75 eV": 5.1, "1 eV": 8.2, "1.25 eV": 12, "1.5 eV": 11, "2 eV": 9.6, "3 eV": 11, "5 eV": 8.8}, "colour_CIELAB": {"L*": 65, "a*": 2, "b*": -2, "C*": 3}, "sunlight_absorbed_by_an_opaque_piece_percent": 61, "daylight_through_a_10_nm_film_percent": 43, "width_of_hyperbolic_range_eV": 0.08, "absorption_of_a_small_sphere_in_water_um2_per_um3": {"400 to 700 nm": 13, "700 to 1350 nm": 7.1}, "mean_interband_ε2_from_800_to_2500_nm": 8.6}, "ground_state": {"method": "r²SCAN", "program": "dft", "energy_above_hull_meV_per_atom": 71, "magnetic_order": "none"}, "notes_on_the_results": {"notes": ["The free electrons' plasma energy is 3.07 eV (3.7 along b, 2.9 at 14° from a and 2.5 at 33° from c). The plasmon is given for light polarised in the direction in which the crystal conducts best. That polarisation's ε₁ first rises through zero at 0.95 eV, but with an ε₂ of 7.5 that is too damped to count as a plasmon. The lowest zero that is sharp, or has little loss, is the plasmon at 16.48 eV.", "Up to 8 eV, the mean ε₂ of the transitions between bands has local peaks of 12 at 1.3 eV and 12 at 3.4 eV. For light polarised in the direction in which the crystal conducts best, the ε₂ of the transitions between bands is already over 1 at 0.3 eV, the lowest energy that is looked at, so no onset is given. A clear window, in which it stays under 1 just above the plasmon, is looked for only where the plasmon lies under 5 eV.", "At 633 nm, depending on the polarisation, the reflectance runs from 33 to 41%, a contrast of 9 points by the unrounded values.", "Between 0.5 and 5 eV, a small sphere of it in water absorbs with its most prominent peak at 0.86 eV, where its cross-section for each volume is 7.7 μm² per μm³ and ε is −4.4 + 6.6i for the polarisation that absorbs most. By 5 eV that cross-section has risen further, to 52. The sphere's plasmon needs ε₁ near −3.5 and a small ε₂.", "From 0.74 eV to 0.82 eV the crystal is hyperbolic: ε₁ is negative for one polarisation and positive for another, and in both larger in size than ε₂. The loss matters least at 0.80 eV, where ε is −8.2 + 6.5i along b and 9.7 + 7.9i at 35° from c. Its lower end is set by the positive ε₁, and just beyond it ε is 7.6 + 7.7i at 39° from c. Its upper end is set by the negative ε₁, and just beyond it ε is −6.2 + 6.5i along b."]}, "run_times": {"this_property": ["r²SCAN single point with independent-particle optics (8 atoms, 324 k-points, 124 bands, k·p interpolation between the k-points): 1.9 min on 4 vCPUs (AMD EPYC)."]}}